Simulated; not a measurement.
{"formula": "BaNi2P4", "space_group": "Immm", "property": "Seebeck coefficient against doping and temperature", "of": {"carriers": "holes"}, "method": {"name": "Boltzmann equation at a constant relaxation time, on HSE06's bands with spin–orbit coupling, as our own script fitted them to its levels and r²SCAN's", "program": "The DFT code and BoltzTraP2 26.3.1", "known_error": "In our tests on five undoped semimetals at 300 K, it had the wrong sign in two, and missed the measured coefficients by 8 to 79 μV/K, while it gave another, Fe₂VAl, a false gap of about 1 eV. In later tests with the DFT code on ScAs and WSi₂, whose bands overlap by over 1 eV, it had the right signs, and missed their small coefficients by up to 7 μV/K. Our only test on a doped crystal whose bands overlap by over 0.1 eV in r²SCAN was Cu₃SbSe₄, which is really a semiconductor, and there it missed measured coefficients by up to 370 μV/K."}, "notes": ["Each mass is that of one parabolic band with as many holes and the same conductivity or Seebeck coefficient. Those are of the holes alone, and count the undoped crystal's own among them.", "The values without an axis are for grains of all orientations side by side.", "While one sign of carrier conducts, the coefficient depends on how the relaxation time changes with energy, and not on its length. The second set of values has scattering in proportion to the density of states, which in doped crystals missed measurements by more, nearly always falling short, and sometimes had the wrong sign. Among undoped semimetals it had the measured sign in CoSi, NbP, NbAs, TaAs and ScAs, but on r²SCAN's bands not in Fe₂VAl.", "Doping only moves the Fermi level in the static crystal's bands, which is crude at 10²¹ per cm³. Phonon drag and polarons are left out, and whether the crystal can be so doped or so heated isn't calculated."], "caution": "Some of these results are doubtful; see the notes after them.", "values": {"net_doping_per_cm3": [1e+18, 1e+19, 1e+20, 1e+21], "seebeck_coefficient_microvolt_per_K": {"300 K": [7, 7, 7, 6], "600 K": [12, 12, 12, 12], "900 K": [18, 18, 18, 18]}, "seebeck_coefficient_with_scattering_by_density_of_states_microvolt_per_K": {"300 K": [-3, -3, -3, -6], "600 K": [-4, -4, -5, -12], "900 K": [-5, -5, -6, -14]}, "seebeck_coefficient_by_axis_microvolt_per_K": {"a": {"300 K": [3, 3, 3, 3], "600 K": [5, 5, 6, 6], "900 K": [8, 8, 8, 9]}, "b": {"300 K": [7, 7, 7, 4], "600 K": [14, 14, 13, 8], "900 K": [19, 19, 18, 12]}, "c": {"300 K": [9, 9, 10, 13], "600 K": [17, 17, 18, 26], "900 K": [25, 25, 26, 36]}}, "conductivity_over_relaxation_time_1e18_per_ohm_m_s": {"300 K": [250, 250, 250, 270], "600 K": [250, 250, 250, 270], "900 K": [250, 250, 250, 270]}, "conductivity_over_relaxation_time_by_axis_1e18_per_ohm_m_s": {"a": {"300 K": [180, 180, 180, 190], "600 K": [180, 180, 180, 190], "900 K": [180, 180, 180, 190]}, "b": {"300 K": [390, 390, 400, 420], "600 K": [390, 390, 390, 410], "900 K": [380, 380, 380, 400]}, "c": {"300 K": [180, 180, 180, 210], "600 K": [190, 190, 190, 210], "900 K": [190, 190, 200, 220]}}, "undoped_seebeck_coefficient_microvolt_per_K": {"300 K": 7, "600 K": 12, "900 K": 18}, "undoped_seebeck_coefficient_with_scattering_by_density_of_states_microvolt_per_K": {"300 K": -3, "600 K": -4, "900 K": -5}, "undoped_seebeck_coefficient_by_axis_microvolt_per_K": {"a": {"300 K": 3, "600 K": 5, "900 K": 8}, "b": {"300 K": 7, "600 K": 14, "900 K": 19}, "c": {"300 K": 9, "600 K": 17, "900 K": 25}}, "undoped_conductivity_over_relaxation_time_1e18_per_ohm_m_s": {"300 K": 250, "600 K": 250, "900 K": 250}, "undoped_conductivity_over_relaxation_time_by_axis_1e18_per_ohm_m_s": {"a": {"300 K": 180, "600 K": 180, "900 K": 180}, "b": {"300 K": 390, "600 K": 390, "900 K": 380}, "c": {"300 K": 180, "600 K": 190, "900 K": 190}}, "undoped_carriers_of_each_sign_per_cm3": {"300 K": 1.8e+21, "600 K": 1.9e+21, "900 K": 1.9e+21}, "fermi_level_below_the_valence_band_top_eV": {"300 K": [0.6, 0.6, 0.61, 0.69], "600 K": [0.59, 0.59, 0.6, 0.69], "900 K": [0.59, 0.59, 0.6, 0.68]}, "conductivity_mass_in_electron_masses": {"300 K": [0.36, 0.36, 0.36, 0.39], "600 K": [0.36, 0.36, 0.37, 0.4], "900 K": [0.38, 0.38, 0.38, 0.42]}, "seebeck_mass_in_electron_masses": {"300 K": [0.95, 0.95, 0.95, 0.96], "600 K": [0.95, 0.95, 0.95, 1.0], "900 K": [0.97, 0.97, 0.97, 1.0]}, "highest_power_factor_over_relaxation_time_1e10_W_per_m_K2_s": {"300 K": 1.1, "600 K": 4.2, "900 K": 8.9}, "doping_at_that_power_factor_per_cm3": {"300 K": 8e+19, "600 K": 1e+21, "900 K": 1e+21}, "seebeck_coefficient_at_that_power_factor_microvolt_per_K": {"300 K": 7, "600 K": 12, "900 K": 18}, "overlap_of_these_bands_eV": 1.3}, "structure": {"cell": {"a": 5.805, "b": 6.389, "c": 6.623}, "sites": [["Ba", "2a", 0, 0, 0], ["Ni", "4f", 0.2301, 0.5, 0], ["P", "4h", 0, 0.2495, 0.5], ["P", "4j", 0.5, 0, 0.239]], "relaxed_in": "r²SCAN", "starting_structure": "a calculated one from the Materials Project"}, "ground_state": {"method": "r²SCAN", "program": "dft", "energy_above_hull_meV_per_atom": 0, "magnetic_order": "none"}, "notes_on_the_results": {"notes": ["The bands are r²SCAN's, corrected by a fit to HSE06's own levels at 79 k-points. Near the edges the fit misses a point that is left out of it by about 11 meV, on average.", "The bands have an overlap of 1.30 eV, against an overlap of 1.32 eV in r²SCAN with spin–orbit coupling. A narrow gap or an overlap can change much with the method, and these results with it.", "Within 0.3 eV of their top, the valence bands have maxima at a point near k = (0.69, 0, 0) (2 valleys) and at the zone-boundary point k = (0, 0.5, 0.5) (2 valleys, 0.14 eV lower). Here k is in the reciprocal axes of the conventional cell. Valleys with a barrier of under 15 meV between them count as one.", "BoltzTraP2 interpolated the bands from 835 k-points that symmetry leaves distinct, and misses further points in and around the overlap by about 5 meV.", "If the real crystal has a gap, even HSE06 may leave it too narrow or closed, since the structure was relaxed without one, which can move the bonds that set it.", "The undoped crystal's own electrons and holes change the coefficient by 10 μV/K or more up to 10²¹ per cm³ at 300 K, up to 10²¹ at 600 K and up to 10²¹ at 900 K, and the second set's often at heavier doping and lower temperature too. Those values hang on the overlap, and on giving electrons and holes the same relaxation time.", "The undoped values hang on the overlap, and the coefficient above all on the assumption that electrons and holes have the same relaxation time. At 300, 600 and 900 K the two sets disagree even in its sign, so the bands alone don't settle it.", "The highest power factor is sought among the dopings of 10¹⁷ to 10²¹ per cm³ that give the coefficient the carriers' own sign, and leave the Fermi level within 0.5 eV of the overlap. At 600 and 900 K it is still rising at one of those limits. At 300, 600 and 900 K its coefficient is under 100 μV/K in size, so the carriers' own conduction of heat would leave a poor thermoelectric."]}, "run_times": {"this_property": ["r²SCAN+SOC single point with band energies, 11 runs (7 atoms, 500 k-points): from 12 s (bands at 12 k-points) to 26 s (bands at 133 k-points) on 16 vCPUs (AMD EPYC), summing to 3.6 min.", "Gaussian-process model of a hybrid's correction to the bands, 4 runs: 1 to 2 s each on 4 vCPUs (AMD EPYC), summing to 6 s.", "HSE06+SOC single point with band energies, 3 runs (7 atoms, 45 k-points, light settings): from 47 s (bands at 20 k-points) to 57 s (bands at 27 k-points) on 16 vCPUs (AMD EPYC), summing to 2.6 min.", "BoltzTraP2, band interpolation and Boltzmann transport (7 atoms, 8 bands, 835 irreducible k-points): 32 s on 4 vCPUs (AMD EPYC).", "BoltzTraP2, band interpolation and search for valleys (7 atoms, 8 bands, 835 irreducible k-points): 27 s on 4 vCPUs (AMD EPYC).", "Together these used 1.7 vCPU-hours."]}}